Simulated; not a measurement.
{"series": "Ions by the loss of Me from ZrCpₙMe, in the gas", "what_changes": "the number of Cp ligands, n", "about": "These values are gathered from the members' own records, and the series may have further members that aren't given here. A pair of members is compared in the methods that have both. The methods disagree on it if two put it in opposite orders, each by more than any stated margin, and it's otherwise too close to tell if one is within that margin. Signs are counted likewise. A percentage is null where the mean size is within the margin. Agreement between methods doesn't show that they're right.", "quantities": [{"quantity": "the threshold at 0 K of dissociative attachment, with the electron on what is lost, in eV", "methods_and_checks": ["A threshold is the least energy that an electron has to bring for the parts at rest, with no barrier or resonance calculated, and a negative one means that the step gives out energy. Single points in PySCF, in a triple-zeta basis with diffuse functions (quadruple zeta for CCSD(T)), on ωB97X-D3(BJ) structures, with a shared spin–orbit shift and, unless the value is vertical, zero-point energy. A member may never have been made. Each ion has the lowest form that any start reached. Other isomers weren't searched for, and may lie lower. Thresholds of attachment aren't checked against measurements."], "members": [{"member": "e⁻ + ZrMe → Zr + CH3⁻", "note": "The methods disagree on the spin of ZrMe: the quartet is lower in PBE0-D3(BJ) and r²SCAN-D4, by up to 0.15 eV. The relaxed ZrMe is taken as the doublet in every method. In the reference determinant of CCSD(T), ZrMe is a mixture of spins (⟨S²⟩ is 1.03, against 0.75 for a pure doublet), which makes CCSD(T) and B2GP-PLYP-D3(BJ) less sure. Its own record has more doubts.", "ωB97M-V": 2.55, "PBE0-D3(BJ)": 2.82, "r²SCAN-D4": 2.78, "B2GP-PLYP-D3(BJ)": 2.55, "CCSD(T)": 2.52}, {"member": "e⁻ + ZrCpMe → ZrCp + CH3⁻", "note": "The doublet of ZrCp lies too close to its quartet to be sure of its spin.", "ωB97M-V": 3.05, "PBE0-D3(BJ)": 2.99, "r²SCAN-D4": 2.96, "B2GP-PLYP-D3(BJ)": 3.2, "CCSD(T)": 3.1}, {"member": "e⁻ + ZrCp2Me → ZrCp2 + CH3⁻", "ωB97M-V": 2.9, "PBE0-D3(BJ)": 2.86, "r²SCAN-D4": 2.81, "B2GP-PLYP-D3(BJ)": 2.98}], "agreement": {"margin": 0.05, "all methods": {"on_each_member's_sign": {"agree": 3, "disagree": 0}, "on_each_pair's_order": {"agree": 2, "disagree": 0, "too_close_to_tell": 1}}, "PBE0-D3(BJ) against ωB97M-V": {"on_each_member's_sign": {"agree": 3, "disagree": 0}, "on_each_pair's_order": {"agree": 2, "disagree": 0, "too_close_to_tell": 1}, "mean_difference": 0.0567, "mean_absolute_difference_as_percent_of_the_mean_size": 4.4, "mean_absolute_difference_in_changes_between_members_as_percent_of_their_mean_size": 66.0}, "r²SCAN-D4 against ωB97M-V": {"on_each_member's_sign": {"agree": 3, "disagree": 0}, "on_each_pair's_order": {"agree": 2, "disagree": 0, "too_close_to_tell": 1}, "mean_difference": 0.0167, "mean_absolute_difference_as_percent_of_the_mean_size": 4.8, "mean_absolute_difference_in_changes_between_members_as_percent_of_their_mean_size": 64.0}, "B2GP-PLYP-D3(BJ) against ωB97M-V": {"on_each_member's_sign": {"agree": 3, "disagree": 0}, "on_each_pair's_order": {"agree": 3, "disagree": 0}, "mean_difference": 0.0767, "mean_absolute_difference_as_percent_of_the_mean_size": 2.7, "mean_absolute_difference_in_changes_between_members_as_percent_of_their_mean_size": 30.0}, "CCSD(T) against ωB97M-V": {"on_each_member's_sign": {"agree": 2, "disagree": 0}, "on_each_pair's_order": {"agree": 1, "disagree": 0}, "mean_difference": 0.01, "mean_absolute_difference_as_percent_of_the_mean_size": 1.4, "mean_absolute_difference_in_changes_between_members_as_percent_of_their_mean_size": 16.0}}}, {"quantity": "the threshold at 0 K of dissociative ionisation, in eV", "methods_and_checks": ["A threshold is the least energy that an electron has to bring for the parts at rest, with no barrier or resonance calculated, and a negative one means that the step gives out energy. Single points in PySCF, in a triple-zeta basis with diffuse functions (quadruple zeta for CCSD(T)), on ωB97X-D3(BJ) structures, with a shared spin–orbit shift and, unless the value is vertical, zero-point energy. A member may never have been made. Each ion has the lowest form that any start reached. Other isomers weren't searched for, and may lie lower. The check that follows covers only the members that are marked as within it. On 16 measured thresholds of dissociative ionisation (of halomethanes, three hydrides and three carbonyls), ωB97M-V is off by a mean of 0.25 eV (2.1%), which passes the limit of 3% that was set beforehand, as do its trends."], "members": [{"member": "e⁻ + ZrMe → Zr⁺ + CH3 + 2 e⁻", "note": "The methods disagree on the spin of ZrMe: the quartet is lower in PBE0-D3(BJ) and r²SCAN-D4, by up to 0.15 eV. The relaxed ZrMe is taken as the doublet in every method. In the reference determinant of CCSD(T), ZrMe is a mixture of spins (⟨S²⟩ is 1.03, against 0.75 for a pure doublet), which makes CCSD(T) and B2GP-PLYP-D3(BJ) less sure. Its own record has more doubts.", "ωB97M-V": 9.16, "PBE0-D3(BJ)": 9.07, "r²SCAN-D4": 9.01, "B2GP-PLYP-D3(BJ)": 9.02, "CCSD(T)": 9.19}, {"member": "e⁻ + ZrCpMe → ZrCp⁺ + CH3 + 2 e⁻", "ωB97M-V": 8.45, "PBE0-D3(BJ)": 8.4, "r²SCAN-D4": 8.33, "B2GP-PLYP-D3(BJ)": 8.48, "CCSD(T)": 8.59}, {"member": "e⁻ + ZrCp2Me → ZrCp2⁺ + CH3 + 2 e⁻", "ωB97M-V": 8.16, "PBE0-D3(BJ)": 8.03, "r²SCAN-D4": 8.0, "B2GP-PLYP-D3(BJ)": 8.12}], "agreement": {"margin": 0.05, "all methods": {"on_each_member's_sign": {"agree": 3, "disagree": 0}, "on_each_pair's_order": {"agree": 3, "disagree": 0}}, "PBE0-D3(BJ) against ωB97M-V": {"on_each_member's_sign": {"agree": 3, "disagree": 0}, "on_each_pair's_order": {"agree": 3, "disagree": 0}, "mean_difference": -0.09, "mean_absolute_difference_as_percent_of_the_mean_size": 1.0, "mean_absolute_difference_in_changes_between_members_as_percent_of_their_mean_size": 8.0}, "r²SCAN-D4 against ωB97M-V": {"on_each_member's_sign": {"agree": 3, "disagree": 0}, "on_each_pair's_order": {"agree": 3, "disagree": 0}, "mean_difference": -0.143, "mean_absolute_difference_as_percent_of_the_mean_size": 1.7, "mean_absolute_difference_in_changes_between_members_as_percent_of_their_mean_size": 4.0}, "B2GP-PLYP-D3(BJ) against ωB97M-V": {"on_each_member's_sign": {"agree": 3, "disagree": 0}, "on_each_pair's_order": {"agree": 3, "disagree": 0}, "mean_difference": -0.05, "mean_absolute_difference_as_percent_of_the_mean_size": 0.8, "mean_absolute_difference_in_changes_between_members_as_percent_of_their_mean_size": 17.0}, "CCSD(T) against ωB97M-V": {"on_each_member's_sign": {"agree": 2, "disagree": 0}, "on_each_pair's_order": {"agree": 1, "disagree": 0}, "mean_difference": 0.085, "mean_absolute_difference_as_percent_of_the_mean_size": 1.0, "mean_absolute_difference_in_changes_between_members_as_percent_of_their_mean_size": 15.5}}}, {"quantity": "the threshold at 0 K of dissociative attachment, with the electron on what remains, in eV", "methods_and_checks": ["A threshold is the least energy that an electron has to bring for the parts at rest, with no barrier or resonance calculated, and a negative one means that the step gives out energy. Single points in PySCF, in a triple-zeta basis with diffuse functions (quadruple zeta for CCSD(T)), on ωB97X-D3(BJ) structures, with a shared spin–orbit shift and, unless the value is vertical, zero-point energy. A member may never have been made. Each ion has the lowest form that any start reached. Other isomers weren't searched for, and may lie lower. Thresholds of attachment aren't checked against measurements."], "members": [{"member": "e⁻ + ZrMe → Zr⁻ + CH3", "note": "The methods disagree on the spin of ZrMe: the quartet is lower in PBE0-D3(BJ) and r²SCAN-D4, by up to 0.15 eV. The relaxed ZrMe is taken as the doublet in every method. In the reference determinant of CCSD(T), ZrMe is a mixture of spins (⟨S²⟩ is 1.03, against 0.75 for a pure doublet), which makes CCSD(T) and B2GP-PLYP-D3(BJ) less sure. Its own record has more doubts.", "ωB97M-V": 2.31, "PBE0-D3(BJ)": 2.14, "r²SCAN-D4": 1.98, "B2GP-PLYP-D3(BJ)": 2.3, "CCSD(T)": 2.26}, {"member": "e⁻ + ZrCpMe → ZrCp⁻ + CH3", "note": "In ωB97M-V, ZrCp⁻ is a mixture of spins (⟨S²⟩ is 2.20, against 2.00 for a pure triplet), and no energy is corrected for that.", "ωB97M-V": 2.46, "PBE0-D3(BJ)": 2.31, "r²SCAN-D4": 2.18, "B2GP-PLYP-D3(BJ)": 2.48, "CCSD(T)": 2.27}, {"member": "e⁻ + ZrCp2Me → ZrCp2⁻ + CH3", "ωB97M-V": 2.69, "PBE0-D3(BJ)": 2.35, "r²SCAN-D4": 2.16, "B2GP-PLYP-D3(BJ)": 2.56}], "agreement": {"margin": 0.05, "all methods": {"on_each_member's_sign": {"agree": 3, "disagree": 0}, "on_each_pair's_order": {"agree": 1, "disagree": 0, "too_close_to_tell": 2}}, "PBE0-D3(BJ) against ωB97M-V": {"on_each_member's_sign": {"agree": 3, "disagree": 0}, "on_each_pair's_order": {"agree": 2, "disagree": 0, "too_close_to_tell": 1}, "mean_difference": -0.22, "mean_absolute_difference_as_percent_of_the_mean_size": 8.8, "mean_absolute_difference_in_changes_between_members_as_percent_of_their_mean_size": 50.0}, "r²SCAN-D4 against ωB97M-V": {"on_each_member's_sign": {"agree": 3, "disagree": 0}, "on_each_pair's_order": {"agree": 2, "disagree": 0, "too_close_to_tell": 1}, "mean_difference": -0.38, "mean_absolute_difference_as_percent_of_the_mean_size": 15.3, "mean_absolute_difference_in_changes_between_members_as_percent_of_their_mean_size": 65.8}, "B2GP-PLYP-D3(BJ) against ωB97M-V": {"on_each_member's_sign": {"agree": 3, "disagree": 0}, "on_each_pair's_order": {"agree": 3, "disagree": 0}, "mean_difference": -0.04, "mean_absolute_difference_as_percent_of_the_mean_size": 2.1, "mean_absolute_difference_in_changes_between_members_as_percent_of_their_mean_size": 39.5}, "CCSD(T) against ωB97M-V": {"on_each_member's_sign": {"agree": 2, "disagree": 0}, "on_each_pair's_order": {"agree": 0, "disagree": 0, "too_close_to_tell": 1}, "mean_difference": -0.12, "mean_absolute_difference_as_percent_of_the_mean_size": 5.0, "mean_absolute_difference_in_changes_between_members_as_percent_of_their_mean_size": 93.3}}}]}